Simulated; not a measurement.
{"material": "amorphous Ga₀.₆Pr₀.₄O₀.₉₁N₀.₃₉ on GaN", "family": "amorphous insulators on GaN and silicon carbide", "design": {"channel": "GaN", "host": "Ga", "guest": "Pr", "share": 0.4, "nitrogen": 0.3}, "what": "one periodic stack of amorphous Ga₀.₆Pr₀.₄O₀.₉₁N₀.₃₉ and GaN(0001), with two interfaces", "formula": "Ga150Pr20H18N142O51", "method": "Quenched from the melt with the learned potential PET-MAD, and partly relaxed in r²SCAN (our DFT code) with the channel's inner planes held. The barriers use this stack's line-up, HSE06 edges for the channel, and dielectric-dependent PBE0 edges for the vibrating glass. The channel is two mirrored halves, whose backs are capped with hydrogen and face each other across a gap.", "check_against_measurements": {"summary": "Barriers for holes were compared with 18 photoemission values from three groups, mostly of simple oxides on GaN. A change of insulator within one group's values was 0.63 eV off, against 1.03 eV for predicting no change, but among the metal oxides alone it was hardly better than predicting no change. Barriers for electrons failed the same check (1.6 eV off, no better than no change), and oxynitrides, the interface's own dipole and the other properties are unchecked.", "properties": {"barrier for holes": {"bar": "missed, with an error in a change of 0.63 eV, where 0.5 was allowed and predicting no change gives 1.03", "least_change_taken_as_resolved": "0.65 eV"}}, "failed": {"barrier for electrons": "an error in a change of 1.63 eV, against a bar of 0.50 and 1.60 for predicting no change"}}, "known_limit": "Against 12 measured cases on GaN and SiC, ten of this method's conduction edges were within about 0.8 eV, as often high as low. MgO's was about 3 eV too low, and that of an oxide of Al and Ti 1.5 eV too high. So a change in the barrier for electrons between insulators was no better than predicting none. Where our DFT code holds a lanthanide's 4f shell in the core, it uses pslibrary's PAW files with an added f projector. That projector was set by agreement with VASP, so a repeat in VASP isn't wholly independent.", "caveats": ["The learned potential treated Pr as La. DFT has Pr with its 4f shell in the core, so the edges leave out any 4f levels.", "By our own rule, a cell is partly crystallised if its cations' strongest Bragg peak is over half a perfect crystal's. Glassy ones have 0.15 to 0.4 of it, and some lie between.", "The hybrid's gaps of these glasses can miss those of real films by about 2 eV either way. Silica's is 9.9 eV against a measured 8.9 (Afanas'ev and Stesmans, 2000), and MgO's barriers on GaN are 2.3 eV for holes and 0.1 for electrons, against a measured 1.2 and 2.8 (Supardan and colleagues, 2019)."], "against_photoemission": "This very pair wasn't compared. In the check's Ga₂O₃ on GaN, the insulator's conduction edge over the channel's valence edge is 0.38 eV below one group's measured value, and the barrier for holes is within 0.1 eV of one group's measured value. Nitrogen moves the valence edge, and this design may miss by another amount.", "quench_ps": 13.8, "partly_crystallised": false, "strongest_bragg_peak_of_the_cations": 0.332, "barriers_ev": {"electrons": 0.448, "holes": 0.203}, "r2scan_gap_at_one_k_point_ev": 0.754, "largest_force_left_ev_angstrom": 0.139, "structure_from_learned_potential": {"lattice_angstrom": [[9.567, 5.524, 0.0], [-9.567, 5.524, 0.0], [0.0, 0.0, 47.734]], "sites_fractional": [["Ga", 0.0042, 0.4955, 0.588], ["Ga", 0.1572, 0.8249, 0.5856], ["Ga", 0.9942, 0.9944, 0.5887], ["Ga", 0.1618, 0.3215, 0.5934], ["Ga", 0.3311, 0.6679, 0.5878], ["Ga", 0.3253, 0.1544, 0.5861], ["Ga", 0.4964, 0.5003, 0.5784], ["Ga", 0.666, 0.8316, 0.5851], ["Ga", 0.5059, 0.0022, 0.5853], ["Ga", 0.6718, 0.3306, 0.5876], ["Ga", 0.8233, 0.6577, 0.5898], ["Ga", 0.8327, 0.1643, 0.5898], ["N", 0.1657, 0.6636, 0.5733], ["N", 0.3311, 0.9929, 0.5733], ["N", 0.1632, 0.1612, 0.5747], ["N", 0.3254, 0.4944, 0.5758], ["N", 0.4982, 0.8307, 0.573], ["N", 0.498, 0.3302, 0.5759], ["N", 0.6659, 0.6636, 0.5726], ["N", 0.8319, 0.9986, 0.574], ["N", 0.6708, 0.1681, 0.5732], ["N", 0.8353, 0.4983, 0.5751], ["N", 0.989, 0.8256, 0.5748], ["N", 0.0027, 0.3281, 0.5753], ["Ga", 0.1662, 0.6661, 0.5329], ["Ga", 0.333, 0.9985, 0.5327], ["Ga", 0.1652, 0.1665, 0.5339], ["Ga", 0.3282, 0.4987, 0.5331], ["Ga", 0.4993, 0.8328, 0.5327], ["Ga", 0.5002, 0.3305, 0.5326], ["Ga", 0.6696, 0.6687, 0.5318], ["Ga", 0.8341, 0.0013, 0.5335], ["Ga", 0.6684, 0.1669, 0.5329], ["Ga", 0.8346, 0.5005, 0.534], ["Ga", 0.9981, 0.8328, 0.5337], ["Ga", 0.0002, 0.3321, 0.5345], ["N", 0.0, 0.5, 0.52], ["N", 0.1667, 0.8333, 0.52], ["N", 0.0, 0.0, 0.52], ["N", 0.1667, 0.3333, 0.52], ["N", 0.3333, 0.6667, 0.52], ["N", 0.3333, 0.1667, 0.52], ["N", 0.5, 0.5, 0.52], ["N", 0.6667, 0.8333, 0.52], ["N", 0.5, 0.0, 0.52], ["N", 0.6667, 0.3333, 0.52], ["N", 0.8333, 0.6667, 0.52], ["N", 0.8333, 0.1667, 0.52], ["Ga", 0.0, 0.5, 0.479], ["Ga", 0.1667, 0.8333, 0.479], ["Ga", 0.0, 0.0, 0.479], ["Ga", 0.1667, 0.3333, 0.479], ["Ga", 0.3333, 0.6667, 0.479], ["Ga", 0.3333, 0.1667, 0.479], ["Ga", 0.5, 0.5, 0.479], ["Ga", 0.6667, 0.8333, 0.479], ["Ga", 0.5, 0.0, 0.479], ["Ga", 0.6667, 0.3333, 0.479], ["Ga", 0.8333, 0.6667, 0.479], ["Ga", 0.8333, 0.1667, 0.479], ["N", 0.1667, 0.6667, 0.4656], ["N", 0.3333, 1.0, 0.4656], ["N", 0.1667, 0.1667, 0.4656], ["N", 0.3333, 0.5, 0.4656], ["N", 0.5, 0.8333, 0.4656], ["N", 0.5, 0.3333, 0.4656], ["N", 0.6667, 0.6667, 0.4656], ["N", 0.8333, 1.0, 0.4656], ["N", 0.6667, 0.1667, 0.4656], ["N", 0.8333, 0.5, 0.4656], ["N", 0.0, 0.8333, 0.4656], ["N", 1.0, 0.3333, 0.4656], ["Ga", 0.1667, 0.6667, 0.4246], ["Ga", 0.3333, 1.0, 0.4246], ["Ga", 0.1667, 0.1667, 0.4246], ["Ga", 0.3333, 0.5, 0.4246], ["Ga", 0.5, 0.8333, 0.4246], ["Ga", 0.5, 0.3333, 0.4246], ["Ga", 0.6667, 0.6667, 0.4246], ["Ga", 0.8333, 1.0, 0.4246], ["Ga", 0.6667, 0.1667, 0.4246], ["Ga", 0.8333, 0.5, 0.4246], ["Ga", 0.0, 0.8333, 0.4246], ["Ga", 1.0, 0.3333, 0.4246], ["N", 0.0, 0.5, 0.4111], ["N", 0.1667, 0.8333, 0.4111], ["N", 0.0, 0.0, 0.4111], ["N", 0.1667, 0.3333, 0.4111], ["N", 0.3333, 0.6667, 0.4111], ["N", 0.3333, 0.1667, 0.4111], ["N", 0.5, 0.5, 0.4111], ["N", 0.6667, 0.8333, 0.4111], ["N", 0.5, 0.0, 0.4111], ["N", 0.6667, 0.3333, 0.4111], ["N", 0.8333, 0.6667, 0.4111], ["N", 0.8333, 0.1667, 0.4111], ["Ga", 0.0, 0.5, 0.3701], ["Ga", 0.1667, 0.8333, 0.3701], ["Ga", 0.0, 0.0, 0.3701], ["Ga", 0.1667, 0.3333, 0.3701], ["Ga", 0.3333, 0.6667, 0.3701], ["Ga", 0.3333, 0.1667, 0.3701], ["Ga", 0.5, 0.5, 0.3701], ["Ga", 0.6667, 0.8333, 0.3701], ["Ga", 0.5, 0.0, 0.3701], ["Ga", 0.6667, 0.3333, 0.3701], ["Ga", 0.8333, 0.6667, 0.3701], ["Ga", 0.8333, 0.1667, 0.3701], ["N", 0.1667, 0.6667, 0.3567], ["N", 0.3333, 1.0, 0.3567], ["N", 0.1667, 0.1667, 0.3567], ["N", 0.3333, 0.5, 0.3567], ["N", 0.5, 0.8333, 0.3567], ["N", 0.5, 0.3333, 0.3567], ["N", 0.6667, 0.6667, 0.3567], ["N", 0.8333, 1.0, 0.3567], ["N", 0.6667, 0.1667, 0.3567], ["N", 0.8333, 0.5, 0.3567], ["N", 0.0, 0.8333, 0.3567], ["N", 1.0, 0.3333, 0.3567], ["H", 0.3333, 1.0, 0.3354], ["H", 0.1667, 0.1667, 0.3354], ["H", 0.3333, 0.5, 0.3354], ["H", 0.5, 0.8333, 0.3354], ["H", 0.6667, 0.6667, 0.3354], ["H", 0.6667, 0.1667, 0.3354], ["H", 0.8333, 0.5, 0.3354], ["H", 0.0, 0.8333, 0.3354], ["H", 1.0, 0.3333, 0.3354], ["Ga", 0.0002, 0.5007, 0.9949], ["Ga", 0.1744, 0.8344, 0.9996], ["Ga", 0.0071, 0.9964, 0.9987], ["Ga", 0.1686, 0.3347, 0.0001], ["Ga", 0.3316, 0.6597, 0.0014], ["Ga", 0.337, 0.1658, 0.0022], ["Ga", 0.5009, 0.4963, 0.0024], ["Ga", 0.6703, 0.8301, 0.0026], ["Ga", 0.5072, 0.002, 0.0006], ["Ga", 0.6746, 0.3328, 0.9992], ["Ga", 0.8351, 0.6667, 0.9985], ["Ga", 0.8392, 0.1631, 0.9995], ["N", 0.1658, 0.6636, 0.0124], ["N", 0.3391, 0.9998, 0.0137], ["N", 0.1696, 0.1655, 0.0134], ["N", 0.3358, 0.4982, 0.0149], ["N", 0.5012, 0.8308, 0.0132], ["N", 0.5055, 0.3297, 0.014], ["N", 0.6694, 0.6644, 0.0141], ["N", 0.8392, 0.9974, 0.0134], ["N", 0.6737, 0.1659, 0.0134], ["N", 0.8378, 0.5016, 0.012], ["N", 0.0052, 0.8308, 0.0128], ["N", 0.9989, 0.3349, 0.0124], ["Ga", 0.1652, 0.6654, 0.0537], ["Ga", 0.3337, 0.9996, 0.0547], ["Ga", 0.1665, 0.1666, 0.0543], ["Ga", 0.3333, 0.4995, 0.0551], ["Ga", 0.4998, 0.833, 0.0546], ["Ga", 0.5013, 0.3327, 0.0548], ["Ga", 0.6677, 0.6662, 0.0548], ["Ga", 0.835, 0.0006, 0.0544], ["Ga", 0.668, 0.1672, 0.0543], ["Ga", 0.8349, 0.5006, 0.0533], ["Ga", 0.0005, 0.833, 0.0538], ["Ga", 0.9996, 0.3345, 0.0535], ["N", 0.0, 0.5, 0.0678], ["N", 0.1667, 0.8333, 0.0678], ["N", 0.0, 0.0, 0.0678], ["N", 0.1667, 0.3333, 0.0678], ["N", 0.3333, 0.6667, 0.0678], ["N", 0.3333, 0.1667, 0.0678], ["N", 0.5, 0.5, 0.0678], ["N", 0.6667, 0.8333, 0.0678], ["N", 0.5, 0.0, 0.0678], ["N", 0.6667, 0.3333, 0.0678], ["N", 0.8333, 0.6667, 0.0678], ["N", 0.8333, 0.1667, 0.0678], ["Ga", 0.0, 0.5, 0.1088], ["Ga", 0.1667, 0.8333, 0.1088], ["Ga", 0.0, 0.0, 0.1088], ["Ga", 0.1667, 0.3333, 0.1088], ["Ga", 0.3333, 0.6667, 0.1088], ["Ga", 0.3333, 0.1667, 0.1088], ["Ga", 0.5, 0.5, 0.1088], ["Ga", 0.6667, 0.8333, 0.1088], ["Ga", 0.5, 0.0, 0.1088], ["Ga", 0.6667, 0.3333, 0.1088], ["Ga", 0.8333, 0.6667, 0.1088], ["Ga", 0.8333, 0.1667, 0.1088], ["N", 0.1667, 0.6667, 0.1222], ["N", 0.3333, 1.0, 0.1222], ["N", 0.1667, 0.1667, 0.1222], ["N", 0.3333, 0.5, 0.1222], ["N", 0.5, 0.8333, 0.1222], ["N", 0.5, 0.3333, 0.1222], ["N", 0.6667, 0.6667, 0.1222], ["N", 0.8333, 1.0, 0.1222], ["N", 0.6667, 0.1667, 0.1222], ["N", 0.8333, 0.5, 0.1222], ["N", 0.0, 0.8333, 0.1222], ["N", 1.0, 0.3333, 0.1222], ["Ga", 0.1667, 0.6667, 0.1632], ["Ga", 0.3333, 1.0, 0.1632], ["Ga", 0.1667, 0.1667, 0.1632], ["Ga", 0.3333, 0.5, 0.1632], ["Ga", 0.5, 0.8333, 0.1632], ["Ga", 0.5, 0.3333, 0.1632], ["Ga", 0.6667, 0.6667, 0.1632], ["Ga", 0.8333, 1.0, 0.1632], ["Ga", 0.6667, 0.1667, 0.1632], ["Ga", 0.8333, 0.5, 0.1632], ["Ga", 0.0, 0.8333, 0.1632], ["Ga", 1.0, 0.3333, 0.1632], ["N", 0.0, 0.5, 0.1766], ["N", 0.1667, 0.8333, 0.1766], ["N", 0.0, 0.0, 0.1766], ["N", 0.1667, 0.3333, 0.1766], ["N", 0.3333, 0.6667, 0.1766], ["N", 0.3333, 0.1667, 0.1766], ["N", 0.5, 0.5, 0.1766], ["N", 0.6667, 0.8333, 0.1766], ["N", 0.5, 0.0, 0.1766], ["N", 0.6667, 0.3333, 0.1766], ["N", 0.8333, 0.6667, 0.1766], ["N", 0.8333, 0.1667, 0.1766], ["Ga", 0.0, 0.5, 0.2176], ["Ga", 0.1667, 0.8333, 0.2176], ["Ga", 0.0, 0.0, 0.2176], ["Ga", 0.1667, 0.3333, 0.2176], ["Ga", 0.3333, 0.6667, 0.2176], ["Ga", 0.3333, 0.1667, 0.2176], ["Ga", 0.5, 0.5, 0.2176], ["Ga", 0.6667, 0.8333, 0.2176], ["Ga", 0.5, 0.0, 0.2176], ["Ga", 0.6667, 0.3333, 0.2176], ["Ga", 0.8333, 0.6667, 0.2176], ["Ga", 0.8333, 0.1667, 0.2176], ["N", 0.1667, 0.6667, 0.231], ["N", 0.3333, 1.0, 0.231], ["N", 0.1667, 0.1667, 0.231], ["N", 0.3333, 0.5, 0.231], ["N", 0.5, 0.8333, 0.231], ["N", 0.5, 0.3333, 0.231], ["N", 0.6667, 0.6667, 0.231], ["N", 0.8333, 1.0, 0.231], ["N", 0.6667, 0.1667, 0.231], ["N", 0.8333, 0.5, 0.231], ["N", 0.0, 0.8333, 0.231], ["N", 1.0, 0.3333, 0.231], ["H", 0.3333, 1.0, 0.2524], ["H", 0.1667, 0.1667, 0.2524], ["H", 0.3333, 0.5, 0.2524], ["H", 0.5, 0.8333, 0.2524], ["H", 0.6667, 0.6667, 0.2524], ["H", 0.6667, 0.1667, 0.2524], ["H", 0.8333, 0.5, 0.2524], ["H", 0.0, 0.8333, 0.2524], ["H", 1.0, 0.3333, 0.2524], ["N", 0.1336, 0.7424, 0.7607], ["Pr", 0.1194, 0.5326, 0.7365], ["Ga", 0.1535, 0.1804, 0.9481], ["Ga", 0.6527, 0.8732, 0.8901], ["O", 0.5212, 0.397, 0.9131], ["O", 0.1539, 0.8368, 0.6243], ["O", 0.3435, 0.9004, 0.8507], ["O", 0.5047, 0.7879, 0.9146], ["Pr", 0.6972, 0.7838, 0.7654], ["Ga", 0.816, 0.1835, 0.8796], ["O", 0.5172, 0.5184, 0.6769], ["O", 0.8094, 0.8847, 0.9093], ["O", 0.9432, 0.1162, 0.8787], ["O", 0.4571, 0.0716, 0.7891], ["Pr", 0.653, 0.3677, 0.7748], ["Ga", 0.8425, 0.9748, 0.9477], ["N", 0.0132, 0.5196, 0.9536], ["O", 0.7007, 0.5687, 0.8384], ["Pr", 0.3681, 0.4902, 0.8002], ["O", 0.9182, 0.3212, 0.8536], ["Ga", 0.3611, 0.0102, 0.9443], ["N", 0.0485, 0.7004, 0.829], ["Ga", 0.4907, 0.0343, 0.8752], ["O", 0.8143, 0.5516, 0.9093], ["O", 0.6649, 0.8288, 0.962], ["O", 0.3442, 0.6852, 0.6263], ["Pr", 0.192, 0.5021, 0.6598], ["O", 0.5004, 0.2533, 0.736], ["O", 0.141, 0.2015, 0.8279], ["O", 0.9428, 0.8076, 0.6788], ["O", 0.45, 0.3339, 0.7958], ["O", 0.9837, 0.4693, 0.6845], ["O", 0.159, 0.1542, 0.736], ["Ga", 0.5123, 0.8432, 0.6377], ["O", 0.2883, 0.9268, 0.6718], ["Pr", 0.3339, 0.1418, 0.8253], ["O", 0.3297, 0.1302, 0.6251], ["Ga", 0.6658, 0.7239, 0.8395], ["Ga", 0.6846, 0.1815, 0.645], ["O", 0.5792, 0.6972, 0.8729], ["Ga", 0.6752, 0.1551, 0.9432], ["O", 0.5018, 0.5641, 0.7558], ["Ga", 0.3793, 0.8458, 0.6906], ["O", 0.9828, 0.9979, 0.6273], ["Pr", 0.167, 0.3098, 0.8732], ["O", 0.5686, 0.735, 0.8093], ["Ga", 0.9177, 0.9097, 0.7062], ["N", 0.9085, 0.251, 0.7313], ["Ga", 0.8429, 0.1584, 0.7667], ["N", 0.1671, 0.3004, 0.6336], ["N", 0.6477, 0.0081, 0.868], ["O", 0.3367, 0.6571, 0.962], ["Ga", 0.9468, 0.9527, 0.8762], ["O", 0.3868, 0.2209, 0.6823], ["O", 0.8313, 0.6797, 0.96], ["Ga", 0.1682, 0.4879, 0.9438], ["Ga", 0.149, 0.8178, 0.8613], ["Ga", 0.9742, 0.1534, 0.6442], ["N", 0.9112, 0.046, 0.7826], ["Ga", 0.9393, 0.6729, 0.7511], ["O", 0.9618, 0.8601, 0.7403], ["Ga", 0.2802, 0.1144, 0.8923], ["O", 0.1418, 0.7094, 0.891], ["O", 0.6594, 0.3189, 0.6265], ["N", 0.8389, 0.4902, 0.7369], ["O", 0.3438, 0.1651, 0.9607], ["N", 0.1323, 0.9818, 0.7933], ["Ga", 0.836, 0.3638, 0.7085], ["Ga", 0.0498, 0.2202, 0.7146], ["Ga", 0.8759, 0.6964, 0.8251], ["N", 0.5129, 0.997, 0.9595], ["O", 0.2, 0.3934, 0.7056], ["Ga", 0.9972, 0.0315, 0.8165], ["O", 0.2133, 0.4924, 0.9063], ["Pr", 0.0232, 0.7472, 0.9294], ["O", 0.8323, 0.6599, 0.7848], ["O", 0.7789, 0.6268, 0.6279], ["N", 0.5166, 0.0087, 0.6255], ["Pr", 0.3247, 0.6783, 0.8784], ["O", 0.17, 0.464, 0.7794], ["N", 0.6812, 0.2288, 0.6846], ["O", 0.0368, 0.5192, 0.6256], ["O", 0.5593, 0.1769, 0.8462], ["O", 0.5115, 0.4813, 0.9644], ["N", 0.541, 0.8513, 0.676], ["Pr", 0.0266, 0.4518, 0.8182], ["Pr", 0.4863, 0.3604, 0.6436], ["Pr", 0.1499, 0.0369, 0.6621], ["N", 0.1735, 0.342, 0.9616], ["Pr", 0.6362, 0.3795, 0.8764], ["O", 0.249, 0.6725, 0.7001], ["Ga", 0.4911, 0.8207, 0.9513], ["O", 0.2411, 0.5133, 0.8405], ["N", 0.8265, 0.1629, 0.6292], ["Ga", 0.8381, 0.4234, 0.9333], ["Pr", 0.6925, 0.7387, 0.6649], ["O", 0.8157, 0.1239, 0.9595], ["N", 0.9719, 0.0841, 0.6855], ["Pr", 0.4084, 0.4056, 0.7197], ["O", 0.1957, 0.1926, 0.9115], ["Ga", 0.1128, 0.8024, 0.7957], ["Ga", 0.51, 0.3272, 0.9483], ["Pr", 0.9635, 0.6303, 0.6542], ["Pr", 0.317, 0.0109, 0.7528], ["N", 0.4085, 0.0675, 0.9067], ["Ga", 0.0482, 0.0287, 0.7632], ["N", 0.8667, 0.8647, 0.8389], ["O", 0.4515, 0.9961, 0.717], ["Pr", 0.6879, 0.0201, 0.7104], ["O", 0.3696, 0.2648, 0.8658], ["N", 0.1178, 0.9585, 0.8756], ["O", 0.7294, 0.8266, 0.7141], ["N", 0.0135, 0.9983, 0.9583], ["N", 0.7576, 0.2552, 0.9092], ["O", 0.7858, 0.2531, 0.7917], ["Ga", 0.5091, 0.1786, 0.7011], ["O", 0.639, 0.7986, 0.6226], ["Ga", 0.3365, 0.963, 0.6346], ["Pr", 0.6101, 0.0354, 0.8143], ["Pr", 0.6459, 0.6288, 0.9292], ["O", 0.2071, 0.8609, 0.9605], ["O", 0.6631, 0.9866, 0.7599], ["N", 0.6716, 0.3177, 0.9589]]}, "structure_after_r2scan": {"lattice_angstrom": [[9.567, 5.524, 0.0], [-9.567, 5.524, 0.0], [0.0, 0.0, 47.734]], "sites_fractional": [["Ga", 0.0037, 0.4972, 0.5892], ["Ga", 0.1572, 0.8268, 0.5861], ["Ga", 0.9935, 0.997, 0.5891], ["Ga", 0.162, 0.3242, 0.594], ["Ga", 0.3308, 0.6692, 0.5886], ["Ga", 0.3237, 0.1553, 0.5864], ["Ga", 0.4969, 0.5026, 0.5784], ["Ga", 0.6661, 0.8337, 0.586], ["Ga", 0.5054, 0.004, 0.586], ["Ga", 0.6691, 0.3326, 0.5886], ["Ga", 0.8244, 0.6606, 0.5907], ["Ga", 0.8316, 0.167, 0.5904], ["N", 0.1656, 0.6654, 0.5738], ["N", 0.3307, 0.9944, 0.5735], ["N", 0.1625, 0.1633, 0.5749], ["N", 0.3257, 0.4965, 0.5759], ["N", 0.4981, 0.8323, 0.5735], ["N", 0.4961, 0.3311, 0.5757], ["N", 0.6669, 0.6662, 0.5731], ["N", 0.8312, 0.001, 0.5743], ["N", 0.6694, 0.1704, 0.5736], ["N", 0.8342, 0.4997, 0.5757], ["N", 0.9896, 0.8282, 0.5751], ["N", 0.0024, 0.3304, 0.5758], ["Ga", 0.1661, 0.6662, 0.5334], ["Ga", 0.333, 0.9985, 0.533], ["Ga", 0.1649, 0.1667, 0.5342], ["Ga", 0.3278, 0.4988, 0.5334], ["Ga", 0.4993, 0.8331, 0.5332], ["Ga", 0.5, 0.3306, 0.5328], ["Ga", 0.6702, 0.6694, 0.5322], ["Ga", 0.834, 0.0016, 0.5338], ["Ga", 0.6684, 0.1672, 0.5333], ["Ga", 0.8346, 0.5007, 0.5345], ["Ga", 0.998, 0.833, 0.534], ["Ga", 0.0003, 0.3325, 0.5349], ["N", 0.0, 0.5, 0.52], ["N", 0.1667, 0.8333, 0.52], ["N", 0.0, 0.0, 0.52], ["N", 0.1667, 0.3333, 0.52], ["N", 0.3333, 0.6667, 0.52], ["N", 0.3333, 0.1667, 0.52], ["N", 0.5, 0.5, 0.52], ["N", 0.6667, 0.8333, 0.52], ["N", 0.5, 0.0, 0.52], ["N", 0.6667, 0.3333, 0.52], ["N", 0.8333, 0.6667, 0.52], ["N", 0.8333, 0.1667, 0.52], ["Ga", 0.0, 0.5, 0.479], ["Ga", 0.1667, 0.8333, 0.479], ["Ga", 0.0, 0.0, 0.479], ["Ga", 0.1667, 0.3333, 0.479], ["Ga", 0.3333, 0.6667, 0.479], ["Ga", 0.3333, 0.1667, 0.479], ["Ga", 0.5, 0.5, 0.479], ["Ga", 0.6667, 0.8333, 0.479], ["Ga", 0.5, 0.0, 0.479], ["Ga", 0.6667, 0.3333, 0.479], ["Ga", 0.8333, 0.6667, 0.479], ["Ga", 0.8333, 0.1667, 0.479], ["N", 0.1667, 0.6667, 0.4656], ["N", 0.3333, 1.0, 0.4656], ["N", 0.1667, 0.1667, 0.4656], ["N", 0.3333, 0.5, 0.4656], ["N", 0.5, 0.8333, 0.4656], ["N", 0.5, 0.3333, 0.4656], ["N", 0.6667, 0.6667, 0.4656], ["N", 0.8333, 1.0, 0.4656], ["N", 0.6667, 0.1667, 0.4656], ["N", 0.8333, 0.5, 0.4656], ["N", 0.0, 0.8333, 0.4656], ["N", 1.0, 0.3333, 0.4656], ["Ga", 0.1667, 0.6667, 0.4246], ["Ga", 0.3333, 1.0, 0.4246], ["Ga", 0.1667, 0.1667, 0.4246], ["Ga", 0.3333, 0.5, 0.4246], ["Ga", 0.5, 0.8333, 0.4246], ["Ga", 0.5, 0.3333, 0.4246], ["Ga", 0.6667, 0.6667, 0.4246], ["Ga", 0.8333, 1.0, 0.4246], ["Ga", 0.6667, 0.1667, 0.4246], ["Ga", 0.8333, 0.5, 0.4246], ["Ga", 0.0, 0.8333, 0.4246], ["Ga", 1.0, 0.3333, 0.4246], ["N", 0.0, 0.5, 0.4111], ["N", 0.1667, 0.8333, 0.4111], ["N", 0.0, 0.0, 0.4111], ["N", 0.1667, 0.3333, 0.4111], ["N", 0.3333, 0.6667, 0.4111], ["N", 0.3333, 0.1667, 0.4111], ["N", 0.5, 0.5, 0.4111], ["N", 0.6667, 0.8333, 0.4111], ["N", 0.5, 0.0, 0.4111], ["N", 0.6667, 0.3333, 0.4111], ["N", 0.8333, 0.6667, 0.4111], ["N", 0.8333, 0.1667, 0.4111], ["Ga", 0.0, 0.5, 0.3701], ["Ga", 0.1667, 0.8333, 0.3701], ["Ga", 0.0, 0.0, 0.3701], ["Ga", 0.1667, 0.3333, 0.3701], ["Ga", 0.3333, 0.6667, 0.3701], ["Ga", 0.3333, 0.1667, 0.3701], ["Ga", 0.5, 0.5, 0.3701], ["Ga", 0.6667, 0.8333, 0.3701], ["Ga", 0.5, 0.0, 0.3701], ["Ga", 0.6667, 0.3333, 0.3701], ["Ga", 0.8333, 0.6667, 0.3701], ["Ga", 0.8333, 0.1667, 0.3701], ["N", 0.1667, 0.6667, 0.3567], ["N", 0.3333, 1.0, 0.3567], ["N", 0.1667, 0.1667, 0.3567], ["N", 0.3333, 0.5, 0.3567], ["N", 0.5, 0.8333, 0.3567], ["N", 0.5, 0.3333, 0.3567], ["N", 0.6667, 0.6667, 0.3567], ["N", 0.8333, 1.0, 0.3567], ["N", 0.6667, 0.1667, 0.3567], ["N", 0.8333, 0.5, 0.3567], ["N", 0.0, 0.8333, 0.3567], ["N", 1.0, 0.3333, 0.3567], ["H", 0.3333, 1.0, 0.3354], ["H", 0.1667, 0.1667, 0.3354], ["H", 0.3333, 0.5, 0.3354], ["H", 0.5, 0.8333, 0.3354], ["H", 0.6667, 0.6667, 0.3354], ["H", 0.6667, 0.1667, 0.3354], ["H", 0.8333, 0.5, 0.3354], ["H", 0.0, 0.8333, 0.3354], ["H", 1.0, 0.3333, 0.3354], ["Ga", 0.9991, 0.5048, 0.9946], ["Ga", 0.1739, 0.8376, 0.9994], ["Ga", 0.0055, 0.9997, 0.9983], ["Ga", 0.1675, 0.3384, 0.0], ["Ga", 0.3312, 0.6633, 0.0012], ["Ga", 0.3361, 0.1692, 0.0018], ["Ga", 0.5009, 0.5003, 0.0022], ["Ga", 0.6684, 0.8326, 0.002], ["Ga", 0.5061, 0.0054, 0.0004], ["Ga", 0.6733, 0.3367, 0.9991], ["Ga", 0.8352, 0.6707, 0.9984], ["Ga", 0.8376, 0.1663, 0.9993], ["N", 0.1655, 0.6669, 0.0124], ["N", 0.3385, 0.0032, 0.0137], ["N", 0.1687, 0.1685, 0.0133], ["N", 0.3356, 0.5017, 0.0148], ["N", 0.5007, 0.8343, 0.0132], ["N", 0.5044, 0.3331, 0.014], ["N", 0.6696, 0.6684, 0.0141], ["N", 0.8374, 1.0, 0.0131], ["N", 0.6727, 0.1693, 0.0133], ["N", 0.837, 0.5048, 0.0121], ["N", 0.0055, 0.8348, 0.0127], ["N", 0.9975, 0.3377, 0.0124], ["Ga", 0.1649, 0.6658, 0.0536], ["Ga", 0.3337, 1.0, 0.0545], ["Ga", 0.1664, 0.1668, 0.0541], ["Ga", 0.3333, 0.4999, 0.0549], ["Ga", 0.4997, 0.8333, 0.0544], ["Ga", 0.5011, 0.333, 0.0546], ["Ga", 0.6678, 0.6668, 0.0547], ["Ga", 0.8347, 0.0008, 0.0542], ["Ga", 0.668, 0.1675, 0.0541], ["Ga", 0.8348, 0.501, 0.0532], ["Ga", 0.0005, 0.8335, 0.0536], ["Ga", 0.9991, 0.3348, 0.0534], ["N", 0.0, 0.5, 0.0678], ["N", 0.1667, 0.8333, 0.0678], ["N", 0.0, 0.0, 0.0678], ["N", 0.1667, 0.3333, 0.0678], ["N", 0.3333, 0.6667, 0.0678], ["N", 0.3333, 0.1667, 0.0678], ["N", 0.5, 0.5, 0.0678], ["N", 0.6667, 0.8333, 0.0678], ["N", 0.5, 0.0, 0.0678], ["N", 0.6667, 0.3333, 0.0678], ["N", 0.8333, 0.6667, 0.0678], ["N", 0.8333, 0.1667, 0.0678], ["Ga", 0.0, 0.5, 0.1088], ["Ga", 0.1667, 0.8333, 0.1088], ["Ga", 0.0, 0.0, 0.1088], ["Ga", 0.1667, 0.3333, 0.1088], ["Ga", 0.3333, 0.6667, 0.1088], ["Ga", 0.3333, 0.1667, 0.1088], ["Ga", 0.5, 0.5, 0.1088], ["Ga", 0.6667, 0.8333, 0.1088], ["Ga", 0.5, 0.0, 0.1088], ["Ga", 0.6667, 0.3333, 0.1088], ["Ga", 0.8333, 0.6667, 0.1088], ["Ga", 0.8333, 0.1667, 0.1088], ["N", 0.1667, 0.6667, 0.1222], ["N", 0.3333, 1.0, 0.1222], ["N", 0.1667, 0.1667, 0.1222], ["N", 0.3333, 0.5, 0.1222], ["N", 0.5, 0.8333, 0.1222], ["N", 0.5, 0.3333, 0.1222], ["N", 0.6667, 0.6667, 0.1222], ["N", 0.8333, 1.0, 0.1222], ["N", 0.6667, 0.1667, 0.1222], ["N", 0.8333, 0.5, 0.1222], ["N", 0.0, 0.8333, 0.1222], ["N", 1.0, 0.3333, 0.1222], ["Ga", 0.1667, 0.6667, 0.1632], ["Ga", 0.3333, 1.0, 0.1632], ["Ga", 0.1667, 0.1667, 0.1632], ["Ga", 0.3333, 0.5, 0.1632], ["Ga", 0.5, 0.8333, 0.1632], ["Ga", 0.5, 0.3333, 0.1632], ["Ga", 0.6667, 0.6667, 0.1632], ["Ga", 0.8333, 1.0, 0.1632], ["Ga", 0.6667, 0.1667, 0.1632], ["Ga", 0.8333, 0.5, 0.1632], ["Ga", 0.0, 0.8333, 0.1632], ["Ga", 1.0, 0.3333, 0.1632], ["N", 0.0, 0.5, 0.1766], ["N", 0.1667, 0.8333, 0.1766], ["N", 0.0, 0.0, 0.1766], ["N", 0.1667, 0.3333, 0.1766], ["N", 0.3333, 0.6667, 0.1766], ["N", 0.3333, 0.1667, 0.1766], ["N", 0.5, 0.5, 0.1766], ["N", 0.6667, 0.8333, 0.1766], ["N", 0.5, 0.0, 0.1766], ["N", 0.6667, 0.3333, 0.1766], ["N", 0.8333, 0.6667, 0.1766], ["N", 0.8333, 0.1667, 0.1766], ["Ga", 0.0, 0.5, 0.2176], ["Ga", 0.1667, 0.8333, 0.2176], ["Ga", 0.0, 0.0, 0.2176], ["Ga", 0.1667, 0.3333, 0.2176], ["Ga", 0.3333, 0.6667, 0.2176], ["Ga", 0.3333, 0.1667, 0.2176], ["Ga", 0.5, 0.5, 0.2176], ["Ga", 0.6667, 0.8333, 0.2176], ["Ga", 0.5, 0.0, 0.2176], ["Ga", 0.6667, 0.3333, 0.2176], ["Ga", 0.8333, 0.6667, 0.2176], ["Ga", 0.8333, 0.1667, 0.2176], ["N", 0.1667, 0.6667, 0.231], ["N", 0.3333, 1.0, 0.231], ["N", 0.1667, 0.1667, 0.231], ["N", 0.3333, 0.5, 0.231], ["N", 0.5, 0.8333, 0.231], ["N", 0.5, 0.3333, 0.231], ["N", 0.6667, 0.6667, 0.231], ["N", 0.8333, 1.0, 0.231], ["N", 0.6667, 0.1667, 0.231], ["N", 0.8333, 0.5, 0.231], ["N", 0.0, 0.8333, 0.231], ["N", 1.0, 0.3333, 0.231], ["H", 0.3333, 1.0, 0.2524], ["H", 0.1667, 0.1667, 0.2524], ["H", 0.3333, 0.5, 0.2524], ["H", 0.5, 0.8333, 0.2524], ["H", 0.6667, 0.6667, 0.2524], ["H", 0.6667, 0.1667, 0.2524], ["H", 0.8333, 0.5, 0.2524], ["H", 0.0, 0.8333, 0.2524], ["H", 1.0, 0.3333, 0.2524], ["N", 0.1337, 0.7507, 0.7606], ["Pr", 0.1154, 0.5402, 0.7364], ["Ga", 0.148, 0.187, 0.9473], ["Ga", 0.6465, 0.8808, 0.8893], ["O", 0.5196, 0.4066, 0.9133], ["O", 0.1527, 0.8388, 0.6249], ["O", 0.3373, 0.9059, 0.8506], ["O", 0.4954, 0.8051, 0.9131], ["Pr", 0.7004, 0.7934, 0.7653], ["Ga", 0.8137, 0.1911, 0.8793], ["O", 0.52, 0.5271, 0.6772], ["O", 0.7984, 0.8874, 0.9096], ["O", 0.9402, 0.1219, 0.8812], ["O", 0.4688, 0.0985, 0.7879], ["Pr", 0.6472, 0.3614, 0.7746], ["Ga", 0.8381, 0.9802, 0.9469], ["N", 0.0114, 0.5259, 0.9536], ["O", 0.7009, 0.5752, 0.8404], ["Pr", 0.3737, 0.513, 0.7987], ["O", 0.926, 0.3281, 0.8542], ["Ga", 0.3598, 0.0159, 0.9438], ["N", 0.0457, 0.7042, 0.8291], ["Ga", 0.4857, 0.0403, 0.8744], ["O", 0.8126, 0.5616, 0.9094], ["O", 0.6601, 0.8315, 0.9615], ["O", 0.3453, 0.6846, 0.6273], ["Pr", 0.1883, 0.5068, 0.6606], ["O", 0.4974, 0.2621, 0.7353], ["O", 0.1374, 0.1991, 0.8293], ["O", 0.945, 0.8178, 0.6797], ["O", 0.4542, 0.3556, 0.7962], ["O", 0.9834, 0.4833, 0.6857], ["O", 0.1585, 0.1553, 0.7357], ["Ga", 0.5122, 0.8464, 0.6387], ["O", 0.2846, 0.9306, 0.6725], ["Pr", 0.3396, 0.1628, 0.8237], ["O", 0.3239, 0.13, 0.6253], ["Ga", 0.6645, 0.7304, 0.84], ["Ga", 0.6819, 0.1871, 0.6456], ["O", 0.5738, 0.7041, 0.8729], ["Ga", 0.6721, 0.1626, 0.9428], ["O", 0.4987, 0.5813, 0.7544], ["Ga", 0.3805, 0.8515, 0.691], ["O", 0.9821, 0.0039, 0.6275], ["Pr", 0.1612, 0.3156, 0.8728], ["O", 0.5717, 0.7468, 0.8092], ["Ga", 0.9215, 0.9212, 0.7071], ["N", 0.9081, 0.2564, 0.7314], ["Ga", 0.8468, 0.1672, 0.7674], ["N", 0.1715, 0.3063, 0.6344], ["N", 0.6452, 0.017, 0.867], ["O", 0.3346, 0.6633, 0.962], ["Ga", 0.9411, 0.9575, 0.8771], ["O", 0.3826, 0.2245, 0.6822], ["O", 0.8339, 0.6873, 0.9603], ["Ga", 0.1663, 0.4947, 0.9432], ["Ga", 0.1434, 0.8216, 0.862], ["Ga", 0.9742, 0.1588, 0.6448], ["N", 0.9105, 0.0507, 0.7832], ["Ga", 0.9366, 0.6789, 0.752], ["O", 0.9562, 0.8642, 0.7414], ["Ga", 0.2733, 0.1169, 0.8923], ["O", 0.1387, 0.7111, 0.8911], ["O", 0.6463, 0.3191, 0.6272], ["N", 0.8409, 0.4935, 0.7386], ["O", 0.3441, 0.1706, 0.9609], ["N", 0.1363, 0.9897, 0.7938], ["Ga", 0.8348, 0.3703, 0.7088], ["Ga", 0.0515, 0.2275, 0.7149], ["Ga", 0.8733, 0.7009, 0.8254], ["N", 0.5106, 0.0024, 0.9595], ["O", 0.2001, 0.4006, 0.706], ["Ga", 0.9953, 0.0335, 0.817], ["O", 0.2129, 0.4976, 0.906], ["Pr", 0.0258, 0.7589, 0.9284], ["O", 0.828, 0.669, 0.7853], ["O", 0.786, 0.6354, 0.629], ["N", 0.5148, 0.0111, 0.6262], ["Pr", 0.3211, 0.6825, 0.8777], ["O", 0.1675, 0.4726, 0.7788], ["N", 0.6807, 0.2322, 0.6854], ["O", 0.036, 0.5215, 0.6266], ["O", 0.5564, 0.1855, 0.8458], ["O", 0.5141, 0.4896, 0.9645], ["N", 0.5435, 0.8584, 0.6768], ["Pr", 0.0302, 0.4642, 0.8181], ["Pr", 0.4708, 0.362, 0.6436], ["Pr", 0.1482, 0.0418, 0.6621], ["N", 0.1698, 0.3481, 0.9617], ["Pr", 0.6304, 0.385, 0.8764], ["O", 0.2526, 0.6773, 0.6998], ["Ga", 0.4878, 0.826, 0.9504], ["O", 0.2435, 0.5211, 0.8399], ["N", 0.8265, 0.1708, 0.6298], ["Ga", 0.8368, 0.4323, 0.9328], ["Pr", 0.6949, 0.7464, 0.6661], ["O", 0.8113, 0.1284, 0.9595], ["N", 0.9733, 0.0926, 0.6856], ["Pr", 0.4099, 0.4174, 0.7195], ["O", 0.1963, 0.2035, 0.9113], ["Ga", 0.1142, 0.809, 0.796], ["Ga", 0.5078, 0.3339, 0.9479], ["Pr", 0.9708, 0.6464, 0.6545], ["Pr", 0.3156, 0.0203, 0.7529], ["N", 0.4055, 0.074, 0.9064], ["Ga", 0.0482, 0.034, 0.7638], ["N", 0.8659, 0.8697, 0.8397], ["O", 0.452, 0.0026, 0.7173], ["Pr", 0.688, 0.0285, 0.7117], ["O", 0.3639, 0.2672, 0.8662], ["N", 0.1035, 0.9484, 0.8808], ["O", 0.7332, 0.8399, 0.7144], ["N", 0.0096, 0.0049, 0.958], ["N", 0.7533, 0.2636, 0.9087], ["O", 0.792, 0.2632, 0.793], ["Ga", 0.5066, 0.1838, 0.7009], ["O", 0.6422, 0.8063, 0.6236], ["Ga", 0.3357, 0.9675, 0.6355], ["Pr", 0.6136, 0.0474, 0.8141], ["Pr", 0.6533, 0.6363, 0.9293], ["O", 0.2049, 0.8669, 0.9605], ["O", 0.6638, 0.9967, 0.7609], ["N", 0.6707, 0.3247, 0.9589]]}, "definitions": "The barrier for holes is the channel's valence edge less the insulator's, and that for electrons is the insulator's conduction edge less the channel's. By our own rule, the glass's valence edge passes over one filled level for every 20 anions, which in oxides usually puts it 0.2 to 0.7 eV under the highest, and with nitrogen can put it further. Its conduction edge passes over up to as many empty levels that are spread over fewer than ten atoms.", "run_times": ["r²SCAN and HSE06 on the channel's crystal in our DFT code (4 atoms): 11 s on 16 vCPUs (Intel Xeon).", "melt, quench and vibrations of the glass with PET-MAD, 6 runs (115 atoms): 2,279 to 2,431 s each on 4 vCPUs (AMD EPYC).", "r²SCAN relaxation of the glass in our DFT code, 6 runs (115 atoms): 299 to 989 s each on 16 vCPUs (AMD EPYC, Intel Xeon).", "levels of the glass in our DFT code, once with HSE06 and twice with dielectric-dependent PBE0, 6 runs (115 atoms): 320 to 1,504 s each on 16 vCPUs (AMD EPYC, Intel Xeon).", "melt and quench of the insulator on the channel with PET-MAD, 10 runs (291 atoms): 969 to 2,216 s each on 16 vCPUs (AMD EPYC).", "r²SCAN relaxation of the stack in our DFT code, 10 runs (381 atoms): 494 to 2,334 s each on 16 vCPUs (AMD EPYC, Intel Xeon)."]}